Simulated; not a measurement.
{"formula": "Sr2AuRhO6", "space_group": "C2/m", "property": "magnetic ground state among collinear orders", "method": {"name": "r²SCAN", "program": "our DFT code", "known_error": "On insulators without a U in our tests, it told rightly whether a magnet has a net moment or is an antiferromagnet in 124 of 135, missed measured ordered moments by 0.4 μB on average, and gave an order to 9 of 22 that really have none. Its competing phases and elements may have used any of our builds. Put on one zero, their energies agreed within 0.13 meV per atom in nine of ten, but about one magnetic run in fifty ended in another state."}, "notes": ["The moments are spins alone, and a site's is that within a sphere whose radius is about 0.4 of its atom's shortest bond. That holds only a third to three quarters of a 4d or 5d ion's spin.", "A label such as O1 counts that element's sites, in the structure's order.", "The values with spin–orbit coupling rest on a further run, with no atom moved and the spins started along c. All the others leave it out.", "The magnetic orders were compared without spin–orbit coupling, which is strong on Rh, and can change which is lowest."], "caution": "Some of these results are doubtful; see the notes after them.", "values": {"magnetic_order": "antiferromagnetic", "kind_of_order_is_decided_in_this_method": false, "net_moment_μB_per_formula_unit": 0.0, "site_moments_μB": {"Rh": [0.84, -0.84], "O1": [0.38, -0.38]}, "with_spin_orbit": {"sizes_of_spin_moments_μB": {"Rh": 0.83, "O": {"from": 0.01, "to": 0.38}}}, "without_it_on_the_same_k_points": {"sizes_of_spin_moments_μB": {"Rh": 0.84, "O": {"from": 0.01, "to": 0.38}}}, "list_of_orders": [{"order": "the ground state's order (spins opposed in none of the Rh–Rh pairs at 5.14 Å, none at 5.41 Å and all at 5.98 Å)", "energy_meV_per_magnetic_atom": -0.8}, {"order": "parallel spins", "energy_meV_per_magnetic_atom": 0}, {"order": "spins opposed in all of the Rh–Rh pairs at 5.14 Å, none at 5.41 Å and none at 5.98 Å", "energy_meV_per_magnetic_atom": 0.6}, {"order": "spins opposed in all of the Rh–Rh pairs at 5.14 Å, all at 5.41 Å and half at 5.98 Å", "energy_meV_per_magnetic_atom": 0.9}]}, "structure": {"cell": {"a": 10.674, "b": 5.41, "c": 5.145, "beta": 111.67}, "sites": [["Sr", "4i", 0.2313, 0, 0.7111], ["Au", "2a", 0, 0, 0], ["Rh", "2d", 0, 0.5, 0.5], ["O", "4i", 0.3273, 0, 0.2266], ["O", "8j", 0.0773, 0.2467, 0.3068]], "relaxed_in": "r²SCAN", "starting_structure": "a calculated one from the Alexandria database"}, "ground_state": {"method": "r²SCAN", "program": "our DFT code", "energy_above_hull_meV_per_atom": 60}, "repeats": [{"of": "relaxation and ground state", "report": ["VASP relaxed Sr₂AuRhO₆ again in r²SCAN, from our DFT code's structure but with its own starting spins, with VASP's own PAW files and energies of the elements. Our DFT code's values are in brackets.", "It has space group C2/m, with a = 10.669 Å (10.674 Å), b = 5.414 Å (5.410 Å), c = 5.147 Å (5.145 Å), β = 111.69° (111.67°), and no atom shifted by more than 0.003 Å within the cell.", "Formation energy: −1.621 eV per atom (−1.616).", "Volume: 13.81 Å³ per atom (13.80).", "Gap: 0.18 eV (0.28).", "Net moment: 2.00 μB per formula unit (0.00).", "Largest site moment: 0.84 μB (0.84).", "Magnetism: undecided, since the lowest states are too close to rank with confidence. One has opposed spins and no net moment, and the results here are for another, which is ferromagnetic, with a net moment of 2.00 μB per formula unit (μ₀M = 0.169 T). The moments within atomic spheres, whose radii are about 0.4 of each atom's shortest bond and so grow with it, are Rh 0.84, O1 0.38 μB.", "No state is clearly lower than this one, of those found from seven collinear starts. On the structure relaxed from parallel spins, rougher runs with fewer k-points give the states these energies in meV per Rh, by the share of Rh–Rh pairs that are opposed: none at 5.15 Å, none at 5.41 Å and all at 5.98 Å, −1.4; parallel, 0; all at 5.15 Å, none at 5.41 Å and all at 5.98 Å, +1.0; all at 5.15 Å, none at 5.41 Å and none at 5.98 Å, +1.4. With the full k-points, and relaxed only where that promised a gain, the best other state lies 0.9 meV per Rh lower. That is within these runs' error, and here parallel spins are shown. The gap depends on the order: in r²SCAN and on the same k-points, the other state, with opposed spins and no net moment, has a gap that is 0.13 eV wider. The list leaves out further states, from +2.7 up."], "run_times": {"this_calculation": ["VASP, r²SCAN single point, 6 runs (10 atoms, light settings): from 3.6 min (120 k-points) to 8.8 min (128 k-points, spin-polarised) on 4 vCPUs (AMD EPYC), summing to 38 min.", "VASP, r²SCAN single point, 9 runs (spin-polarised): from 4.2 min (10 atoms, 147 k-points) to 17 min (20 atoms, 64 k-points, light settings) on 16 vCPUs (AMD EPYC), summing to 86 min.", "The learned potential PET-OMat, finite-difference Hessian to precondition DFT's relaxation (10 atoms): 11 s on 4 vCPUs (AMD EPYC).", "VASP, r²SCAN relaxation (10 atoms, 75 k-points, spin-polarised, 2 steps): 4.8 min on 16 vCPUs (AMD EPYC).", "VASP, r²SCAN single point with band energies (10 atoms, 160 k-points, bands at 247 k-points, spin-polarised): 11 min on 16 vCPUs (AMD EPYC).", "Together these used 30 vCPU-hours."]}}], "notes_on_the_results": {"notes": ["By their coarse meshes of k-points, the list's energies can be several meV off.", "The magnetic order is undecided, since the lowest states are too close to rank with confidence. One of them has a net moment of 2.0 μB per formula unit, and the values are for another. Spins are parallel out to 5.41 Å, and opposed in all of the Rh–Rh pairs at 5.98 Å and in all at 6.48 Å. The spins form alternating (100) layers, 5.0 Å apart.", "This is the lowest state found from seven collinear starts. The list's distances and energies, per Rh, are from rougher runs with fewer k-points, on the structure relaxed from parallel spins. With the full k-points, and relaxed only where that promised a gain, this state lies 0.8 meV per Rh below parallel spins. Relaxing this order promised next to no gain, so its structure is the one to which the parallel start relaxed. The gap depends on the order: in r²SCAN and on the same k-points, another state, with a net moment of 2.0 μB per formula unit, has a gap that is 0.11 eV narrower. The list leaves out further states, from +1.8 up.", "Without a U, the gap in r²SCAN of a compound with moments on an open d shell can be several times too narrow."]}}